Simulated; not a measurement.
{"formula": "C8H7N3O4", "space_group": "P-1", "property": "orbital make-up of the electronic states", "method": {"name": "r²SCAN+rVV10, with Löwdin's projections of the states", "program": "our DFT code", "known_error": "In our tests on 61 crystals, our DFT code and VASP agreed within 0.05 eV on a centre and 1 point on a share nine times in ten, but another choice of orbitals often changes a share by 10 to 60% of itself, and typically moves a centre by 0.1 eV, or by 0.3 for an early metal's d and 0.7 for a metal's p."}, "notes": ["Our DFT code projects the states on free atoms' orbitals, made orthogonal by Löwdin's method, and our own script averages over energy, so counts and shares are approximate.", "A shell's centre is the mean energy of the middle 80% of its filled states, over all its element's atoms, and its marks are the means around their 10% and 90% points. Its count includes its share of the bonds, so a formally empty shell has one too.", "Energies are from the valence-band top, and states are counted down to −12 eV. A shell may have gaps between its marks, so its centre is a mean and needn't be a level. Weight in a distant band can pull a mark far out, and the centre too.", "The shares of the highest filled and the lowest empty state are means over any states that are degenerate with them. Those within 0.3 eV can differ, since a flatter band nearby can outweigh that state.", "The rest of the states lies in shells that aren't named, such as most elements' outer s, or in no orbital, as between the atoms.", "The remaining notes are on the crystal's structure and ground state.", "In a crystal of molecules, the gap in r²SCAN+rVV10 was typically 35 to 45% narrower than by G₀W₀ in our tests."], "caution": "Some of these results are doubtful; see the notes after them.", "values": {"filled_shells": {"C 2p": {"electrons_per_atom": 2.3, "centre_eV": -6.12, "lower_mark_eV": -9.7, "upper_mark_eV": -2.0}, "H 1s": {"electrons_per_atom": 0.5, "centre_eV": -7.61, "lower_mark_eV": -10.6, "upper_mark_eV": -4.4}, "O 2p": {"electrons_per_atom": 4.7, "centre_eV": -4.57, "lower_mark_eV": -9.0, "upper_mark_eV": -0.8}, "N 2p": {"electrons_per_atom": 3.4, "centre_eV": -5.61, "lower_mark_eV": -9.7, "upper_mark_eV": -1.6}}, "shares_within_0.3_eV_of_the_valence_band_top_percent": {"O 2p": 69, "C 2p": 25, "N 2p": 2, "H 1s": 1, "the rest": 4}, "shares_within_0.3_eV_of_the_conduction_band_bottom_percent": {"C 2p": 66, "N 2p": 27, "O 2p": 3, "the rest": 4}, "shares_of_the_highest_filled_state_percent": {"O 2p": 69, "C 2p": 25, "N 2p": 2, "the rest": 4}, "shares_of_the_lowest_empty_state_percent": {"C 2p": 67, "N 2p": 25, "O 2p": 5, "the rest": 4}}, "structure": {"cell": {"a": 5.258, "b": 8.013, "c": 9.974, "alpha": 90.3, "beta": 81.85, "gamma": 77.85}, "sites": [["C", "2i", 0.0085, 0.1552, 0.3231], ["C", "2i", 0.0503, 0.6542, 0.3059], ["C", "2i", 0.173, 0.7076, 0.1775], ["C", "2i", 0.2272, 0.237, 0.1187], ["C", "2i", 0.2749, 0.5265, 0.3222], ["C", "2i", 0.4175, 0.5738, 0.1946], ["C", "2i", 0.4348, 0.0213, 0.25], ["C", "2i", 0.4518, 0.123, 0.1372], ["H", "2i", 0.1557, 0.6583, 0.8066], ["H", "2i", 0.2059, 0.8954, 0.5024], ["H", "2i", 0.2121, 0.3554, 0.5381], ["H", "2i", 0.2123, 0.3203, 0.0335], ["H", "2i", 0.3682, 0.7283, 0.5962], ["H", "2i", 0.3698, 0.8888, 0.9345], ["H", "2i", 0.3984, 0.0774, 0.7329], ["O", "2i", 0.1018, 0.8143, 0.0957], ["O", "2i", 0.1817, 0.2912, 0.6252], ["O", "2i", 0.3347, 0.4135, 0.4064], ["O", "2i", 0.3592, 0.4787, 0.8668], ["N", "2i", 0.0087, 0.2504, 0.2101], ["N", "2i", 0.2038, 0.8192, 0.5848], ["N", "2i", 0.2215, 0.0361, 0.3414]], "relaxed_in": "r²SCAN+rVV10", "starting_structure": "a measured one from the Crystallography Open Database"}, "ground_state": {"method": "r²SCAN+rVV10", "program": "our DFT code", "energy_above_hull_meV_per_atom": 257, "magnetic_order": "none"}, "notes_on_the_results": {"notes": ["What a shell has below the lowest energy that is counted, as in the 2s bands of N, O and F, is left out, so its count can be short. That limit may run through a band here, so the marks and centres of H 1s may depend on it.", "The remaining notes are on the crystal's structure and ground state.", "Its volume ends 6% smaller than in the measured structure from which it began. The calculation leaves out thermal and zero-point expansion."]}, "run_times": {"this_property": ["Our DFT code, r²SCAN+rVV10 single point with density of states (44 atoms, 60 k-points, 462-point k-mesh for the density of states): 82 s on 16 vCPUs (AMD EPYC)."]}}